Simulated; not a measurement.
{"formula": "GeS2", "space_group": "Fdd2", "property": "large polarons", "method": {"name": "r²SCAN+rVV10, by Fröhlich's model and Feynman's solution of it, from the band masses, the Born charges and the vibrations at Γ, with the response to a field in r²SCAN", "program": "dft", "known_error": "In our tests on six simple semiconductors and halides, the electrons' coupling lay within 20% of the value that follows from measurements in five (listed by Devreese, arXiv:cond-mat/0004497) and was half of it in CuCl (whose measured phonon we took from memory), and holes, edges of d or f bands and compounds of Pb, Bi or Po weren't tested."}, "notes": ["Masses are in electron masses, at the polar phonons' energy from each band edge, and α is the Fröhlich coupling. The model leaves out short-range forces, which can trap a carrier whatever its α.", "Here k is in the reciprocal vectors of the cell that is given.", "The remaining notes are on the crystal's structure and ground state.", "The gap in r²SCAN+rVV10 is typically 20 to 30% too narrow, by our tests."], "structure": {"cell": {"a": 11.76, "b": 22.523, "c": 6.891}, "sites": [["Ge", "8a", 0, 0, 0], ["Ge", "16b", 0.1241, 0.1124, 0.2663], ["S", "16b", 0.0498, 0.4258, 0.3033], ["S", "16b", 0.0597, 0.3717, 0.8171], ["S", "16b", 0.0908, 0.2712, 0.4115]], "relaxed_in": "r²SCAN+rVV10", "starting_structure": "a calculated one from the Materials Project"}, "values": {"electron_frohlich_coupling": 1.37, "electron_polaron_binding_meV": 49, "electron_polaron_mass_m_e": 2.3, "hole_frohlich_coupling": 2.86, "hole_polaron_binding_meV": 105, "hole_polaron_mass_m_e": 12, "mean_longitudinal_polar_phonon_meV": 35}, "ground_state": {"method": "r²SCAN+rVV10", "program": "dft", "energy_above_hull_meV_per_atom": 7, "magnetic_order": "none"}, "notes_on_the_results": {"notes": ["ε∞ is 4.84 and ε₀ is 7.00, and 1/ε∞ − 1/ε₀, as a mean over directions, is 0.0623. The longitudinal polar modes that screen most lie between 18 and 54 meV. One mean stands for them only roughly.", "Electrons, at a point near k = (0, 0.5, 0.17): the conductivity mass is 1.7, and α uses ⟨√m⟩² = 1.2. Summed over the polar modes, α is 1.37, and with a mean phonon of 35 meV the length √(ħ/2mω) is 9.5 Å. The polaron is bound by 49.1 meV, and its mass is 2.3.", "Holes, at a point near k = (1, 1, 0.22): the conductivity mass is 6.4, and α uses ⟨√m⟩² = 5.0. Summed over the polar modes, α is 2.86, and with a mean phonon of 35 meV the length √(ħ/2mω) is 4.7 Å. The polaron is bound by 105 meV, and its mass is 12. So heavy a carrier, with so short a length, may really be a small polaron, which this model doesn't describe. Another valley at a point near k = (0, 0, 0.27), 0.09 eV further from the gap, is left out.", "Each band within 0.12 eV of an edge is calculated out to 0.4 Å⁻¹ from it, and interpolated smoothly between the calculated directions. The conductivity mass is from the carriers' mean squared speed in those bands, by Boltzmann's weights. Their kT is set to two fifths of the phonons' energy, so that a parabolic band's current would be carried at that energy.", "For the coupling and the range of masses, a band is taken as a parabola in each direction, which understates α and the polaron's mass where it flattens further out. Where it doesn't reach the phonons' energy, the parabola is fitted where it comes nearest to that, and is rough. In the coupling, a split-off band counts by its Boltzmann factor at 300 K, or is left out if it's over 0.04 eV away and flat in some direction. A polaron's mass is the conductivity mass times the factor that Feynman's whole solution gives for the ellipsoid that best fits its band.", "The remaining notes are on the crystal's structure and ground state.", "The crystal lies 7 meV per atom above another structure of this formula, a measured one (COD 1528803) in space group I-42d."]}, "run_times": {"this_property": ["r²SCAN+rVV10 finite-difference Γ-point phonons with their ground state (18 atoms, 32 k-points): 59 s on one H100 GPU.", "r²SCAN DFPT permittivity and Born charges with their ground state (18 atoms, 32 k-points, 432-point k-mesh for the field's response in a reduced basis): 5.5 min on 16 vCPUs (AMD EPYC).", "r²SCAN+rVV10 single point with band energies, 4 runs (18 atoms, 20 k-points): from 16 s (bands at 34 k-points) to 42 s (bands at 204 k-points) on 16 vCPUs (AMD EPYC), summing to 1.9 min.", "r²SCAN+rVV10 single point with band energies, 6 runs (18 atoms, 20 k-points): from 20 s (bands at 1 k-point) to 2.0 min (bands at 10 k-points) on 4 vCPUs, summing to 5.7 min.", "Together these used 2.3 vCPU-hours and 59 s of an H100."]}}